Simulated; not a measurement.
{"formula": "Sr2CaPtO6", "space_group": "P2_1/c", "property": "lattice thermal conductivity", "of": {"temperature_K": 600}, "method": {"name": "the phonons' Boltzmann equation with three-phonon, four-phonon and isotope scattering but none by electrons or spins, and wave-like tunnelling between branches, on forces from r²SCAN", "program": "The DFT code, phono3py 4.13 and FourPhonon 1.3, with our own scripts for the force constants", "known_error": "In our test on six metals, against the lattice's part in published calculations that have the electrons' scattering, three came within 15% and three were about 2 to 4 times too high, and four carbides and nitrides that we checked for their high values were 4 to 9 times too high."}, "notes": ["The crystal is taken as perfectly ordered, and any mixing of its elements on one kind of site, as in a solid solution, would usually lower the conductivity, and greatly if their masses differ widely.", "The conductivity is a mean over directions, for the perfect lattice as it is at 0 K, whether or not that survives to this temperature.", "The force constants were fitted to the forces in 70 randomly displaced supercells, without the long-range forces of Born charges, which need a gap.", "The forces are those of the ferromagnetic state that was calculated, at 0 K. Heat that the spins carry is left out, and so is their scattering of phonons. That scattering would lower the lattice's part, above all where the spins are disordered.", "In r²SCAN the crystal has no gap, or one of under 0.1 eV. Heat that electrons carry, which is most of a good metal's, is left out, and so is their scattering of phonons. In our test, InAs, InSb and black phosphorus, whose calculated gaps are under 0.1 eV, came within 13% of their measured conductivities. Cu, TiC and θ-TaN came within 15% of the lattice's part in published calculations that have that scattering, but W was 4 times as high. Al was about 2 to 3.5 times as high as published even without it. TiN, HfN, TaC and NbC, which were checked for their high values, were 4 to 9 times as high as published lattice parts.", "The strongest bonds set the cubic forces' share, which says little of a loosely held atom.", "The carriers' medians are weighted by the heat that each mode carries, and that of the free path needn't be the product of the other two. These medians follow whichever modes still carry the heat, so more scattering can raise them.", "Branches are counted from the lowest at each wavevector.", "The phonons' mesh has 405 wavevectors, and a listed mode's share of the heat is that of all its equivalent wavevectors together. The modes nearest Γ also stand for the longer waves that the mesh misses, so their shares, and those of the lowest frequencies, depend on the mesh. The four-phonon rates are sampled at random, so the lifetime and share of a mode that is scattered mostly that way can be far off.", "Tunnelling between branches is in the conductivity, and is left out of the shares of the heat and of the medians.", "An element's sites are numbered in the order in which the structure lists them.", "The heat capacity and the diffusivity too are the vibrations' alone.", "The supercells' electrons are smeared by 0.2 eV, which weakens any anomaly that comes from the Fermi surface.", "Wavevectors q are in the reciprocal axes of the conventional cell.", "The values leave out spin–orbit coupling.", "The remaining notes are on the crystal's structure and ground state.", "Without a U, r²SCAN can turn an insulating oxide or halide with moments into a metal.", "The magnetic orders were compared without spin–orbit coupling, which is strong on Pt, and can change which is lowest.", "r²SCAN can give a metal moments that are too large, or that the real one lacks, and can choose the wrong order."], "caution": "Some of these results are doubtful; see the notes after them.", "structure": {"cell": {"a": 5.76, "b": 5.857, "c": 9.974, "beta": 124.85}, "sites": [["Sr", "4e", 0.2597, 0.0439, 0.75], ["Ca", "2a", 0, 0, 0], ["Pt", "2d", 0.5, 0, 0.5], ["O", "4e", 0.1921, 0.0215, 0.2696], ["O", "4e", 0.2682, 0.6917, 0.0391], ["O", "4e", 0.3558, 0.229, 0.0436]], "relaxed_in": "r²SCAN", "starting_structure": "a calculated one from the Alexandria database"}, "values": {"conductivity_W_per_m_K": 1.4, "conductivity_by_axis_W_per_m_K": {"a": 1.3, "b": 1.4, "c": 1.5}, "principal_conductivities_W_per_m_K": [1.3, 1.4, 1.6], "isotopically_pure_conductivity_W_per_m_K": 1.4, "conductivity_in_100_nm_grains_W_per_m_K": 1.2, "conductivity_by_axis_within_one_100_nm_grain_W_per_m_K": {"a": 1.2, "b": 1.2, "c": 1.3}, "frequency_below_which_heat_is_carried_in_100_nm_grains_cm-1": {"50%": 56, "90%": 220}, "percent_of_heat_by_the_lowest_three_branches_in_100_nm_grains": 71, "lattice_thermal_diffusivity_mm2_per_s": 0.5, "isochoric_heat_capacity_MJ_per_m3_K": 2.83, "heat_carriers": {"median_free_path_nm": 11, "median_speed_km_per_s": 2.7, "median_lifetime_ps": 4.0, "percent_of_heat_capacity_that_carries_half_the_heat": 0.44}, "frequency_below_which_heat_is_carried_cm-1": {"50%": 53, "90%": 142}, "percent_of_heat_by_frequency_cm-1": {"0 to 50": 48, "50 to 100": 36, "100 to 150": 7, "150 to 200": 1, "200 to 250": 1, "250 to 300": 2, "300 to 350": 1, "350 to 400": 2, "over 400": 3}, "percent_of_heat_by_branch": {"1": 22, "2": 25, "3": 28, "4": 4, "5": 2, "6": 1, "7 to 60": 18}, "modes_that_carry_the_most_heat": [{"branch": 3, "at": "q = (0, 1/9, 1/5)", "equivalent_wavevectors": 4, "frequency_cm-1": 57, "speed_km_per_s": 5.1, "lifetime_ps": 5.8, "percent_of_heat": 3.5}, {"branch": 3, "at": "q = (0, 1/9, 0)", "equivalent_wavevectors": 2, "frequency_cm-1": 33, "speed_km_per_s": 5.0, "lifetime_ps": 12, "percent_of_heat": 3.5}, {"branch": 3, "at": "q = (1/9, 1/9, −1/5)", "equivalent_wavevectors": 4, "frequency_cm-1": 53, "speed_km_per_s": 5.0, "lifetime_ps": 5.9, "percent_of_heat": 3.4}, {"branch": 3, "at": "q = (1/9, 0, −1/5)", "equivalent_wavevectors": 2, "frequency_cm-1": 40, "speed_km_per_s": 5.3, "lifetime_ps": 7.8, "percent_of_heat": 3.0}, {"branch": 3, "at": "q = (0, 0, 1/5)", "equivalent_wavevectors": 2, "frequency_cm-1": 48, "speed_km_per_s": 5.5, "lifetime_ps": 6.4, "percent_of_heat": 2.8}, {"branch": 3, "at": "q = (1/9, 0, 0)", "equivalent_wavevectors": 2, "frequency_cm-1": 41, "speed_km_per_s": 5.0, "lifetime_ps": 7.5, "percent_of_heat": 2.7}, {"branch": 3, "at": "q = (1/9, 1/9, 0)", "equivalent_wavevectors": 4, "frequency_cm-1": 56, "speed_km_per_s": 5.0, "lifetime_ps": 4.2, "percent_of_heat": 2.5}, {"branch": 2, "at": "q = (1/9, 1/9, 0)", "equivalent_wavevectors": 4, "frequency_cm-1": 30, "speed_km_per_s": 3.1, "lifetime_ps": 9.8, "percent_of_heat": 2.2}], "heat_capacity_weighted_anharmonic_linewidth_percent_of_frequency": 6.8, "cubic_forces_at_classical_thermal_displacements_percent_of_harmonic": 22, "four_phonon_percent_of_heat_carrying_phonons_scattering": 17, "tunnelling_percent_of_conductivity": 30}, "ground_state": {"method": "r²SCAN", "program": "dft", "energy_above_hull_meV_per_atom": 26, "magnetic_order": "ferromagnetic"}, "notes_on_the_results": {"notes": ["The direction of the lowest principal value lies 1° from a.", "The conductivity would be 16% higher without four-phonon scattering, and unchanged in the relaxation-time approximation.", "Our own correction for the longest sound waves, which phono3py's mesh samples poorly, gives 12% of the conductivity.", "The grains' walls are taken to scatter every phonon. The conductivity in grains includes 0.42 W/(m K) of tunnelling, which was calculated again with the walls' scattering added to the modes' widths. The values by axis within one grain include tunnelling.", "Tunnelling isn't calculated again for the mean values without four-phonon scattering and with one isotope of each element, but is held at 0.42 W/(m K).", "By the fitted force constants, the lowest optical mode at Γ is 78 cm⁻¹, with 48% of its kinetic energy on Sr, 34% on Pt and 15% on O; and the lowest mode of the waves that double the cell, at q = (1/2, 0, 0), is 51 cm⁻¹, with 58% of its kinetic energy on Sr and 35% on O (18% on O1). A mode can be low because its atoms are heavy, so these shares needn't show which atom is held most loosely.", "At 600 K its phonons are strongly damped. Heat then also shifts their frequencies, which is left out, and can change the value by a third or more.", "A separate calculation of its harmonic spectrum, by frozen waves, found no imaginary mode at its own wavevectors.", "The remaining notes are on the crystal's structure and ground state.", "Spin–orbit coupling takes the ground state's density of states at the Fermi level from 0.38 to 0.26 per eV per atom.", "By the formula's charges, its Pt has four 5d electrons, and in an octahedron spin–orbit coupling usually leaves such an ion with no moment (J = 0). So the real crystal may well have no moments on Pt, and no order of them. In our tests K₂OsBr₆ and Ba₂YIrO₆ kept their moments even with the coupling, though both are really non-magnetic (Warzanowski et al., doi:10.1103/PhysRevB.108.125120, 2023; and Hammerath et al., arXiv:1707.06027, 2017)."]}, "run_times": {"this_property": ["Drawing of randomly displaced supercells: 2 s on 4 vCPUs (AMD EPYC).", "r²SCAN single point, 74 runs (spin-polarised): from 53 s (60 atoms, 30 k-points) to 4.0 min (100 atoms, 36 k-points) on 16 vCPUs, summing to 2.1 h.", "phono3py and FourPhonon, phonon Boltzmann transport with three-phonon scattering and randomly sampled four-phonon processes, after a fit of force constants to given forces (20 atoms, 405 three-phonon q-points): 5.1 min on 16 vCPUs (AMD EPYC).", "Together these used 35 vCPU-hours."]}}